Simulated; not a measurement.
{"formula": "Y3Ag3Bi4", "space_group": "I-43d", "property": "band gap under pressure", "method": {"name": "r²SCAN+rVV10, from cells of slightly less and more volume with the shape and atoms relaxed, at 0 K", "program": "dft", "known_error": "In our tests of r²SCAN on nine mostly stiff crystals without moments, the gap's dE/d ln V was on average 1.0 eV from the measured one and its dE/dP 7 meV per GPa, though a soft crystal's error per GPa can be many times that."}, "notes": ["The slopes leave out spin–orbit coupling, which can change them.", "The remaining notes are on the crystal's structure and ground state.", "With spin–orbit coupling a gap in r²SCAN+rVV10 is usually too narrow, so it needn't be nearer the real one than the gap without."], "caution": "Some of these results are doubtful; see the notes after them.", "values": {"gap_slope_with_pressure_meV_per_GPa": 0.0, "gap_slope_with_log_volume_eV": 0.0, "least_direct_gap_slope_with_log_volume_eV": -1.2, "hydrostatic_bulk_modulus_GPa": 70.9}, "structure": {"cell": {"a": 10.082}, "sites": [["Y", "12a", 0.375, 0, 0.25], ["Ag", "12b", 0.875, 0, 0.25], ["Bi", "16c", 0.0877, 0.0877, 0.0877]], "relaxed_in": "r²SCAN+rVV10", "starting_structure": "a calculated one from the Alexandria database"}, "ground_state": {"method": "r²SCAN+rVV10", "program": "dft", "energy_above_hull_meV_per_atom": 123, "band_gap_eV": 0.71, "band_gap_with_spin_orbit_eV": 0.5, "magnetic_order": "none"}, "notes_on_the_results": {"notes": ["With 2% less and more volume (steps of 0.02 in ln V), and the shape and atoms relaxed, the pressure changes by +1.48 and −1.35 GPa, which is a bulk modulus of 70.9 GPa.", "The r²SCAN+rVV10 gap changes by 0 meV when squeezed and by 0 meV when stretched, so dE/d ln V is 0.00 eV and dE/dP is 0.0 meV per GPa.", "The least direct gap changes by +24 meV when squeezed and by −24 meV when stretched, so its dE/d ln V is −1.20 eV and its dE/dP is 16.9 meV per GPa.", "A slope of under 1 eV in the volume is within the method's error, so even its sign is unsure.", "The remaining notes are on the crystal's structure and ground state.", "The ground state's band edges weren't searched for again with spin–orbit coupling, so its gap with that may be too wide.", "At its size, the gap in r²SCAN+rVV10 is typically 20 to 40% too narrow, by our tests, and can be under half the real one."]}, "run_times": {"this_property": ["r²SCAN+rVV10 relaxation in a fixed cell, 3 runs (20 atoms, 5×5×5 k-mesh, 2 steps): 18 to 21 s each on 16 vCPUs (AMD EPYC), summing to 59 s.", "r²SCAN+rVV10 single point with band energies, 3 runs (20 atoms, 4×4×4 k-mesh, bands at 10 k-points): 10 to 12 s each on 16 vCPUs (AMD EPYC), summing to 33 s.", "Together these used 25 vCPU-minutes."]}}